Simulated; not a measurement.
{"formula": "Ti2Al", "space_group": "Pnma", "property": "orbital make-up of the electronic states", "method": {"name": "r²SCAN, with Löwdin's projections of the states", "program": "our DFT code", "known_error": "In our tests on 61 crystals, our DFT code and VASP agreed within 0.05 eV on a centre and 1 point on a share nine times in ten, but another choice of orbitals often changes a share by 10 to 60% of itself, and typically moves a centre by 0.1 eV, or by 0.3 for an early metal's d and 0.7 for a metal's p."}, "notes": ["Our DFT code projects the states on free atoms' orbitals, made orthogonal by Löwdin's method, and our own script averages over energy, so counts and shares are approximate.", "A shell's centre is the mean energy of the middle 80% of its filled states, over all its element's atoms, and its marks are the means around their 10% and 90% points. Its count includes its share of the bonds, so a formally empty shell has one too.", "Energies are from the Fermi level, and states are counted down to −17 eV. A shell may have gaps between its marks, so its centre is a mean and needn't be a level. Weight in a distant band can pull a mark far out, and the centre too.", "Densities of states are of both spins, and are converged to about 5%, except beside narrow peaks and in dips. Those at the Fermi level are averaged over about 0.1 eV, so beside a steep edge they take in its tail.", "The rest of the states lies in shells that aren't named, such as most elements' outer s, or in no orbital, as between the atoms. Most metals' empty p shells aren't projected on, so their neighbours' counts and shares take in part of that weight."], "caution": "The crystal's structure or ground state is in some doubt; see the notes after the results.", "values": {"filled_shells": {"Ti 3d": {"electrons_per_atom": 2.9, "centre_eV": -1.19, "lower_mark_eV": -3.2, "upper_mark_eV": -0.3}, "Al 3p": {"electrons_per_atom": 2.5, "centre_eV": -2.39, "lower_mark_eV": -5.1, "upper_mark_eV": -0.7}}, "states_at_the_fermi_level_per_eV_per_atom": 0.53, "mean_states_per_eV_per_atom_in_ranges_from_the_fermi_level": {"−1.5 to 0 eV": 1.15, "−0.3 to 0 eV": 0.74, "0 to 0.3 eV": 0.55, "0 to 1.5 eV": 0.89}, "shares_at_the_fermi_level_percent": {"Ti 3d": 86, "Al 3p": 8, "the rest": 6}, "states_at_the_fermi_level_per_eV_per_atom_of_its_element": {"Ti 3d": 0.68, "Al 3p": 0.13}}, "structure": {"cell": {"a": 5.177, "b": 4.542, "c": 8.495}, "sites": [["Ti", "4c", 0.1189, 0.25, 0.1853], ["Ti", "4c", 0.1798, 0.25, 0.5153], ["Al", "4c", 0.1907, 0.25, 0.8416]], "relaxed_in": "r²SCAN", "starting_structure": "a calculated one from the Alexandria database"}, "ground_state": {"method": "r²SCAN", "program": "our DFT code", "energy_above_hull_meV_per_atom": 9, "magnetic_order": "antiferromagnetic"}, "notes_on_the_results": {"notes": ["Within 1.5 eV of the Fermi level the density of states, per eV and atom and averaged over about 0.1 eV, is highest (1.51) at −0.45 eV. It stays above half of that from −1.43 to −0.18 eV. Within 1.5 eV of the Fermi level it is lowest (0.51) at +0.05 eV.", "The remaining notes are on the crystal's structure and ground state.", "Only some starts reach its moments, and DFT often gives such a metal moments that the real one lacks, so this one's may not be real."]}, "run_times": {"this_property": ["Our DFT code, r²SCAN single point with density of states (12 atoms, 280 k-points, 1,560-point k-mesh for the density of states, spin-polarised): 74 s on 16 vCPUs (AMD EPYC)."]}}